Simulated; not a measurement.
{"fragment": "Ta(N(CH3)2)5(NH2)", "formula": "TaC10H32N6", "face": "ε-TaN(10-11)", "about": "Part of a network of reactions for the thermal atomic layer deposition of TaN on itself. The slab was cut from the crystal at rev-vdW-DF2's lattice (a = 5.210, c = 2.913 Å), and is 9.2 Å thick, with its lowest 58% of atoms held and N outermost. In rev-vdW-DF2 it had the lowest surface energy of 12 endings with the film's own formula, of 4 low-index faces that aren't polar, each in its smallest cell. In rev-vdW-DF2's tests of this slab with Cl, CO and an adatom, a finer k-mesh than the energies' moved an energy of adsorption by up to 0.02 eV (0.7%), a wider cell (where the site was the same) by 0.006 eV (0.3%), and more held layers by 0.03 eV (1.1%), where the percentages are of those energies' mean size. Vibrations are taken on a rigid slab, so by the reduced mass the stretch of a bond to one of its N, other than H's, can be a quarter or more too low. The film is taken to be this form of the crystal, though it may grow in another, or be amorphous.", "method": "Plane-wave PAW DFT. rev-vdW-DF2 made the structures and vibrations, from starts that learned potentials proposed, and r²SCAN+rVV10, optB88-vdW and RPBE are single points on those structures. optB88-vdW is close kin to rev-vdW-DF2, so their agreement shows little, and RPBE has no dispersion, so it binds large fragments too weakly. A star marks what is adsorbed. Each fragment is alone in its cell on a clean face, where a film that grows is crowded and rough. Energies are electronic, with no zero-point energy unless they say so. The slab is Ta84N84, with its lowest 98 atoms held, in a cell of 1.96 nm² by 30 Å, with a dipole correction. Its k-mesh is 2×2 shifted for structures and 2×2 shifted for energies, which are extrapolated from a Gaussian smearing of 0.2 eV. Each energy had a search for lower electronic states. rev-vdW-DF2's also tested for a magnet, and the other methods have spin only where it found one. Free molecules and solids were relaxed in rev-vdW-DF2 too, in cells and meshes of their own, and each method has one cutoff for them and the slab. Atoms count as bonded within 1.22 times the sum of their covalent radii plus 0.1 Å, and hollows of different stacking aren't told apart. Wavenumbers are with the slab held still, so by the reduced mass the stretch of a bond to one of its atoms is too low, by up to about half where that atom is much the lighter.", "search": "The learned potential PET-MAD relaxed 112 starts, which were made by docking it at random sites. It then tried 96 changes to the lowest. Another learned potential relaxed 144 more starts. DFT relaxed 3 of the proposed structures.", "known_errors": ["Against 9 binding energies of H, O and small molecules on Ru, Rh and Ir, derived from measurements, the mean absolute error was 0.33 eV (29% of the mean size) in rev-vdW-DF2, 0.49 (43%) in r²SCAN+rVV10, 0.33 (29%) in optB88-vdW and 0.29 (25%) in RPBE. In rev-vdW-DF2, all of them were too strong. RPBE's error is mostly that of NH₃ and two alkanes, which it binds too weakly or not at all. In rev-vdW-DF2, 7 differences between them of over 0.2 eV (0.61 on average) were 25% off, and 100% had the right sign. So rev-vdW-DF2 missed our pass mark (0.2 eV and 25%, with differences under 50% off and 85% right in sign). Trends between faces are barely tested. No measured case had a halogen, a precursor or a large ligand, or was on Mo or a compound.", "In all 26 whole reactions that were checked against tabulated enthalpies (of metal halides, carbonyls and RuO₄), all four methods put the way from the gaseous precursor to the film too far uphill, by a mean 1.6 to 1.9 eV a molecule (47% to 57% of the mean size). Their spread doesn't show this error, and how it's shared among the steps is unknown.", "A random 75 early fragments were searched again, about three times as hard and from another seed. In rev-vdW-DF2 that found a state over 0.1 eV lower (3% of a mean formation energy) in 6 of them, by at most 0.8 eV. The larger ones among them had had about 50 to 65 starts on PET-MAD, where later ones have 112."], "first_starts_that_became_something_else_on_PET-MAD": {"Ta(N(CH3)2)4(NH2)* + N(CH3)2*": 55, "Ta(N(CH3)2)5* + NH2*": 11, "Ta(N(CH3)2)3(NH2)* + 2 N(CH3)2*": 8, "Ta(N(CH3)2)4* + N(CH3)2* + NH2*": 4, "others": 1}, "formation_energy_eV": {"reaction": "Ta(solid) + 10 CH4(g) + 6 NH3(g) → Ta(N(CH3)2)5(NH2)* + 13 H2(g)", "rev-vdW-DF2": 5.22, "r²SCAN+rVV10": 5.72, "optB88-vdW": 4.55, "RPBE": 12.12, "range": "7.57 eV, 110% of their mean size (1.17 eV without RPBE)", "signs": "agree"}, "in_rev-vdW-DF2": {"bonded": "Ta to 1 N and 1 Ta; N to 1 Ta (×2); H to 1 Ta; N to 2 Ta", "bonds_to_the_slab_Å": {"Ta1–N(s)": [2.48], "Ta1–Ta(s)": [3.26], "N15–Ta(s)": [2.24], "N42–Ta(s)": [2.31], "H46–Ta(s)": [2.24], "N47–Ta(s)": [2.24, 2.33]}, "own_bonds_Å": {"Ta1–N6": 2.03, "C2–N6": 1.46, "N6–C7": 1.45, "Ta1–N15": 2.19, "C11–N15": 1.47, "N15–C16": 1.48, "Ta1–N24": 2.04, "C20–N24": 1.46, "N24–C25": 1.46, "Ta1–N33": 2.09, "C29–N33": 1.46, "N33–C34": 1.46, "Ta1–N42": 2.48, "C38–N42": 1.47, "N42–C43": 1.47, "C43–H46": 1.15, "Ta1–N47": 2.5}, "bader_charge_e": -0.66, "bader_charges_e": {"Ta1": 2.49, "C2": 0.33, "N6": -1.11, "C7": 0.32, "C11": 0.28, "N15": -1.16, "C16": 0.28, "C20": 0.34, "N24": -1.1, "C25": 0.33, "C29": 0.33, "N33": -1.06, "C34": 0.33, "C38": 0.27, "N42": -1.11, "C43": 0.22, "N47": -1.32}, "work_function_eV": {"clean": 4.27, "with_it": 3.23}, "d_band_centre_of_the_bonded_atoms_when_clean_eV": 0.9, "largest_move_of_a_slab_atom_Å": 0.17, "wavenumbers_cm-1": "40 57 66 74 88 100 116 121 134 145 148 160 172 185 189 205 213 228 239 245 247 254 261 268 271 272 279 291 295 306 312 320 327 336 350 355 363 365 376 386 400 415 418 436 462 474 501 521 534 540 546 602 745 765 884 904 920 928 950 1007 1012 1013 1025 1028 1034 1044 1060 1064 1072 1073 1089 1091 1104 1107 1108 1112 1116 1119 1141 1194 1195 1198 1208 1214 1319 1356 1366 1374 1378 1389 1392 1396 1400 1402 1404 1409 1414 1417 1425 1426 1428 1430 1431 1440 1442 1449 1451 1453 1460 1462 1470 1471 1487 1498 1504 2330 2763 2831 2844 2858 2865 2866 2873 2884 2885 2888 2891 2908 2920 2922 2931 2932 2935 2939 2957 2971 2980 2986 3001 3004 3006 3034 3042 3065 3083 3304 3407", "poses_and_their_eV_above_it_on_the_structures_mesh": [["Ta to 1 N and 1 Ta; N to 1 Ta (×2); H to 1 Ta; N to 2 Ta", 0.0], ["Ta to 1 N and 1 Ta; N to 1 Ta (×2); C to 1 Ta; H to 1 Ta; N to 2 Ta", 0.04]], "structure_Å": "Ta1 0.00 0.00 2.48; C2 -0.41 2.49 4.27; H3 -1.32 2.77 4.83; H4 0.20 1.86 4.92; H5 0.13 3.42 4.05; N6 -0.77 1.79 3.03; C7 -1.75 2.60 2.33; H8 -1.37 3.62 2.11; H9 -2.05 2.15 1.37; H10 -2.66 2.73 2.95; C11 -2.94 -0.77 2.01; H12 -3.70 -1.37 1.48; H13 -3.04 0.28 1.71; H14 -3.17 -0.88 3.08; N15 -1.59 -1.30 1.71; C16 -1.58 -2.67 2.26; H17 -2.30 -3.30 1.72; H18 -0.60 -3.15 2.17; H19 -1.84 -2.65 3.33; C20 2.19 -0.11 4.51; H21 3.29 -0.13 4.49; H22 1.89 0.95 4.49; H23 1.87 -0.54 5.47; N24 1.64 -0.84 3.37; C25 2.31 -2.13 3.25; H26 1.64 -2.94 2.92; H27 2.71 -2.44 4.23; H28 3.16 -2.11 2.54; C29 -1.98 0.07 4.97; H30 -2.44 0.86 4.36; H31 -1.72 0.50 5.96; H32 -2.76 -0.69 5.17; N33 -0.81 -0.51 4.34; C34 -0.42 -1.63 5.20; H35 0.41 -2.21 4.78; H36 -1.27 -2.32 5.36; H37 -0.12 -1.27 6.20; C38 3.19 1.09 1.89; H39 3.45 0.03 1.78; H40 3.38 1.37 2.94; H41 3.91 1.74 1.34; N42 1.81 1.37 1.48; C43 1.57 2.80 1.69; H44 1.77 3.12 2.73; H45 0.52 3.05 1.47; H46 2.32 3.41 1.08; N47 0.89 -1.61 0.78; H48 1.78 -1.13 0.97; H49 0.96 -2.52 1.24; Ta(s) -0.94 -1.15 -0.43; N(s) -0.40 0.74 0.15; Ta(s) 1.46 1.09 -0.79; Ta(s) 1.23 4.50 -0.55; Ta(s) 1.90 -2.15 -1.24"}, "doubts": ["Some of these results are doubtful; see the notes after them."], "notes_on_the_results": {"doubts": ["In DFT 1 of its 3 starts didn't stay whole, and the lowest of those became Ta(N(CH3)2)5* + NH2*, so this minimum may be a high and short-lived one, whose energy is no guide to how strongly the face binds it."]}, "run_times": ["a search for a fragment's poses with the learned potential PET-MAD (217 atoms): 3,334 s on 16 vCPUs (AMD EPYC).", "relaxations with a learned potential, and not DFT (217 atoms): 49 s on one shared H100.", "rev-vdW-DF2 relaxation of a slab, 4 runs (168 to 217 atoms): 202 to 3,301 s each on 16 vCPUs (AMD EPYC, Intel Xeon).", "a run of the DFT code that needed more memory, 2 runs (168 to 217 atoms): 305 to 372 s each on 16 vCPUs (AMD EPYC, Intel Xeon).", "rev-vdW-DF2 single point on a slab, with a search for lower electronic states, 2 runs (168 to 217 atoms): 668 to 1,331 s each on 32 vCPUs (Intel Xeon).", "r²SCAN+rVV10 single point on a slab, with a search for lower electronic states, 2 runs (168 to 217 atoms): 734 to 951 s each on 16 vCPUs (AMD EPYC, Intel Xeon).", "optB88-vdW single point on a slab, with a search for lower electronic states, 2 runs (168 to 217 atoms): 178 to 296 s each on 16 vCPUs (AMD EPYC, Intel Xeon).", "RPBE single point on a slab, with a search for lower electronic states, 2 runs (168 to 217 atoms): 277 to 332 s each on 16 vCPUs (AMD EPYC, Intel Xeon).", "rev-vdW-DF2 single point on a slab, with a search for lower electronic states (168 atoms): 150 s on 16 vCPUs (AMD EPYC).", "rev-vdW-DF2 force constants of an adsorbate by finite differences in the DFT code, 9 runs (217 atoms): 2,873 to 5,567 s each on 16 vCPUs (AMD EPYC, Intel Xeon)."]}